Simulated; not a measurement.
{"formula": "Sr2AgAu3Bi4", "space_group": "P-4m2", "property": "Mössbauer parameters", "of": {"nucleus": "197Au"}, "method": {"name": "r²SCAN+rVV10", "program": "dft", "known_error": "Those of linear gold(I) were 11 to 38% too small, and those of square-planar gold(III) up to 1.9 mm/s off, most of all where the measured one is near zero."}, "notes": ["Spin–orbit coupling is left out, which can move the gradients at and beside Au and Bi. In our tests it moved some heavy elements' by next to nothing, and Bi's in Bi₂Se₃ by over half.", "The line was fitted to shifts from −1.47 to +2.45 mm/s, so one outside that range may be further off."], "structure": {"cell": {"a": 4.762, "c": 12.18}, "sites": [["Sr", "2g", 0, 0.5, 0.239], ["Ag", "1a", 0, 0, 0], ["Au", "1b", 0.5, 0.5, 0], ["Au", "2g", 0, 0.5, 0.6434], ["Bi", "1c", 0.5, 0.5, 0.5], ["Bi", "1d", 0, 0, 0.5], ["Bi", "2g", 0, 0.5, 0.8667]], "relaxed_in": "r²SCAN+rVV10", "starting_structure": "a calculated one from the Alexandria database"}, "values": {"sites": {"Au1": {"isomer_shift_mm_per_s": null, "quadrupole_splitting_mm_per_s": -0.71, "Vzz_1e21_V_per_m2": -6.71, "asymmetry": 0, "Vzz_axis": "along c"}, "Au2": {"isomer_shift_mm_per_s": null, "quadrupole_splitting_mm_per_s": -1.26, "Vzz_1e21_V_per_m2": -11.9, "asymmetry": 0.06, "Vzz_axis": "along c (towards a neighbouring Bi)"}}}, "ground_state": {"method": "r²SCAN+rVV10", "program": "dft", "energy_above_hull_meV_per_atom": 76, "magnetic_order": "none"}, "notes_on_the_results": {"notes": ["The parameters are for atoms at rest. Velocities are for the γ ray of 77.3 keV. The splitting has the sign of eQVzz, for the ground level's tabulated quadrupole moment Q of +547 mb (Stone, IAEA, INDC(NDS)-0833, 2021). A site's number counts its element's sites in the structure's order.", "At Au1 the isomer shift comes out as +1.27 mm/s.", "At Au2 the isomer shift comes out as +2.60 mm/s.", "By Löwdin's projections in the DFT code, Au1's d orbitals hold 9.75 electrons, and dxy + dx²−y² − (dxz + dyz)/2 − dz² is +0.02, with z along the axis of Vzz; Au2's d orbitals hold 9.69 electrons, and dxy + dx²−y² − (dxz + dyz)/2 − dz² is +0.02, with z along the axis of Vzz. These counts move charge from anions to cations, so they compare only between sites with like neighbours, and to about 0.03 electron. A positive imbalance makes Vzz more positive, but uneven p orbitals, which aren't counted, often outweigh it.", "The isomer shift is against a source in Pt, from the density at the nucleus by a straight line that is fitted to the measured shifts of 12 sites. It misses those by nearly a fifth of their range, so the shift isn't given as a value."]}, "run_times": {"this_property": ["r²SCAN+rVV10 single point with electric field gradients (10 atoms, 1,440 k-points): 4.5 min on 4 vCPUs (Intel Xeon).", "r²SCAN+rVV10 single point with electric field gradients on a coarser k-mesh as a check (10 atoms, 726 k-points): 3.8 min on 4 vCPUs (Intel Xeon).", "r²SCAN+rVV10 single point (10 atoms, 324 k-points): 62 s on 4 vCPUs (AMD EPYC).", "Together these used 37 vCPU-minutes."]}}